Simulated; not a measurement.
{"formula": "Ti3GaO", "space_group": "Cmcm", "property": "Bader charges", "method": {"name": "r²SCAN, with Bader's analysis of the density", "program": "our DFT code", "known_error": "In our tests on over 100 crystals, our DFT code's and VASP's mean charges of an element differed by 0.01 e in the median, and by about 0.3 e at most, in perchlorates, where our DFT code's match a calculation with all the electrons."}, "notes": ["Sites are numbered by element in the order of the structure's list, and are given only where an element's atoms differ by 0.05 e or more.", "A Bader charge is not an oxidation state: in a salt it's usually smaller, and in an alloy it also counts how the atoms share the space.", "Our own script averages the atoms' charges, and gives any maximum of the density on a bond between two like atoms of a non-metal or metalloid to those atoms.", "Electrons between the atoms, as in an electride, count as an atom's unless the density has a maximum there."], "structure": {"cell": {"a": 3.108, "b": 10.509, "c": 8.219}, "sites": [["Ti", "4c", 0, 0.0429, 0.25], ["Ti", "8f", 0, 0.3696, 0.0422], ["Ga", "4c", 0, 0.7457, 0.25], ["O", "4a", 0, 0, 0]], "relaxed_in": "r²SCAN", "starting_structure": "a calculated one, made by putting other elements into a structure from the Materials Project or the Crystallography Open Database and relaxing it with the learned potential PET-OMat"}, "values": {"mean_charges_e": {"Ti": 1.08, "Ga": -1.74, "O": -1.5}, "charges_of_unlike_sites_e": {"Ti1": 0.96, "Ti2": 1.14}, "mean_basin_volumes_Å3": {"Ti": 11.7, "Ga": 22.0, "O": 10.0}}, "ground_state": {"method": "r²SCAN", "program": "our DFT code", "energy_above_hull_meV_per_atom": 0, "magnetic_order": "none"}, "run_times": {"this_property": ["Our DFT code, r²SCAN single point with Bader charges (10 atoms, 648 k-points): 33 s on 4 vCPUs (AMD EPYC)."]}}